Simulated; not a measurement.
{"series": "Adatoms on Co(0001) with Bi in a quarter of its top layer", "what_changes": "the adatom", "about": "These values are gathered from the members' own records, and the series may have further members that aren't given here. A pair of members is compared in the methods that have both. The methods disagree on it if two put it in opposite orders, each by more than any stated margin, and it's otherwise too close to tell if one is within that margin. Signs are counted likewise. A percentage is null where the mean size is within the margin. Agreement between methods doesn't show that they're right.", "quantities": [{"quantity": "barrier for hopping, in the easiest direction, in eV", "methods_and_checks": ["Plane-wave PAW in the DFT code. Sites and paths were searched on a learned potential that was corrected to each member's first method, and were converged in every semilocal one, while any hybrid's values are single points. A barrier for hopping is the highest saddle on the lowest route that was found from the adatom's lowest site to a copy of it, less that site's energy. On flat faces, mostly of metals, r²SCAN+rVV10's barriers have a median error of 26% against 87 measurements, which misses our mark of 20%. No strained, capped, alloyed or partly covered metal was among them."], "members": [{"member": "Co", "note": "Its own record lists a doubt, and the adatom is only metastable on the surface. A rearranged structure has an adsorption energy of -4.55 eV in RPBE.", "RPBE": 0.605, "r²SCAN+rVV10": 0.473}, {"member": "Cu", "note": "Its own record lists a doubt, and the adatom is only metastable on the surface. A rearranged structure has an adsorption energy of -2.87 eV in RPBE.", "RPBE": 0.417, "r²SCAN+rVV10": 0.424}, {"member": "Mo", "note": "Its own record lists a doubt, and the adatom is only metastable on the surface. A rearranged structure has an adsorption energy of -5.16 eV in RPBE.", "RPBE": 0.676, "r²SCAN+rVV10": 0.697}, {"member": "Ru", "note": "Its own record lists a doubt, and the adatom is only metastable on the surface. A rearranged structure has an adsorption energy of -5.68 eV in RPBE.", "RPBE": 0.547, "r²SCAN+rVV10": 0.525}], "agreement": {"margin": 0.02, "r²SCAN+rVV10 against RPBE": {"on_each_member's_sign": {"agree": 4, "disagree": 0}, "on_each_pair's_order": {"agree": 5, "disagree": 1}, "mean_difference": -0.0315, "mean_absolute_difference_as_percent_of_the_mean_size": 8.1, "mean_absolute_difference_in_changes_between_members_as_percent_of_their_mean_size": 58.4}}}, {"quantity": "barrier for exchange with a surface atom, in eV", "methods_and_checks": ["Plane-wave PAW in the DFT code. Sites and paths were searched on a learned potential that was corrected to each member's first method, and were converged in every semilocal one, while any hybrid's values are single points. In an exchange the adatom takes a surface atom's place, and that atom becomes the adatom. On flat faces, mostly of metals, r²SCAN+rVV10's barriers have a median error of 26% against 87 measurements, which misses our mark of 20%. No strained, capped, alloyed or partly covered metal was among them."], "members": [{"member": "Co", "note": "Its own record lists a doubt, and the adatom is only metastable on the surface. A rearranged structure has an adsorption energy of -4.55 eV in RPBE.", "RPBE": 0.585, "r²SCAN+rVV10": 0.591}, {"member": "Cu", "note": "Its own record lists a doubt, and the adatom is only metastable on the surface. A rearranged structure has an adsorption energy of -2.87 eV in RPBE.", "RPBE": 0.669, "r²SCAN+rVV10": 0.68}, {"member": "Ru", "note": "Its own record lists a doubt, and the adatom is only metastable on the surface. A rearranged structure has an adsorption energy of -5.68 eV in RPBE.", "r²SCAN+rVV10": 0.535}], "agreement": {"margin": 0.02, "RPBE against r²SCAN+rVV10": {"on_each_member's_sign": {"agree": 2, "disagree": 0}, "on_each_pair's_order": {"agree": 1, "disagree": 0}, "mean_difference": -0.0085, "mean_absolute_difference_as_percent_of_the_mean_size": 1.3, "mean_absolute_difference_in_changes_between_members_as_percent_of_their_mean_size": 5.6}}}, {"quantity": "adsorption energy, in eV", "methods_and_checks": ["Plane-wave PAW in the DFT code. Sites and paths were searched on a learned potential that was corrected to each member's first method, and were converged in every semilocal one, while any hybrid's values are single points. An adsorption energy is from the clean slab and the free atom, and is negative where the atom binds. Against 26 measured adsorption energies of metal atoms, nearly all on metals, r²SCAN+rVV10's median error is 26% (0.53 eV; always guessing the measured median gives 15%), and it binds too strongly in 21. That misses our mark of 10%."], "members": [{"member": "Co", "note": "Its own record lists a doubt, and the adatom is only metastable on the surface. A rearranged structure has an adsorption energy of -4.55 eV in RPBE.", "RPBE": -2.954, "r²SCAN+rVV10": -3.395}, {"member": "Cu", "note": "Its own record lists a doubt, and the adatom is only metastable on the surface. A rearranged structure has an adsorption energy of -2.87 eV in RPBE.", "RPBE": -2.191, "r²SCAN+rVV10": -3.02}, {"member": "Mo", "note": "Its own record lists a doubt, and the adatom is only metastable on the surface. A rearranged structure has an adsorption energy of -5.16 eV in RPBE.", "RPBE": -3.016, "r²SCAN+rVV10": -3.123}, {"member": "Ru", "note": "Its own record lists a doubt, and the adatom is only metastable on the surface. A rearranged structure has an adsorption energy of -5.68 eV in RPBE.", "RPBE": -3.925, "r²SCAN+rVV10": -4.568}], "agreement": {"margin": 0.02, "r²SCAN+rVV10 against RPBE": {"on_each_member's_sign": {"agree": 4, "disagree": 0}, "on_each_pair's_order": {"agree": 5, "disagree": 1}, "mean_difference": -0.505, "mean_absolute_difference_as_percent_of_the_mean_size": 16.7, "mean_absolute_difference_in_changes_between_members_as_percent_of_their_mean_size": 45.0}}}]}